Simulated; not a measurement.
{"formula": "Ba3SrRh2O9", "space_group": "P-3m1", "property": "relaxed structure and formation energy", "method": {"name": "r²SCAN", "program": "dft", "known_error": "On oxides and halides in our tests, it missed measured formation enthalpies by 0.07 eV per atom and volumes by 1% on average. Its competing phases and elements may have used any of our builds. Put on one zero, their energies agreed within 0.13 meV per atom in nine of ten, but about one magnetic run in fifty ended in another state."}, "notes": ["A learned potential took the relaxation's first steps, and DFT finished it. No distortion of lower symmetry was looked for, except any that an order of spins or orbitals brings, so the crystal may be unstable against one.", "The hull is built from a list of measured and predicted phases of these elements, in the same method. Most of those were relaxed by a learned potential and then loosely by DFT, which in a few left the potential's cell as it was.", "In our tests the cohesive energies of 22 transition metals missed by 0.4 eV per atom on average, and a compound carries its elements' errors in proportion.", "The states at the Fermi level are averaged over about 0.1 eV.", "A label such as Ba1 counts that element's sites, in the structure's order.", "The formation energy is relative to bcc Ba, fcc Sr (ferromagnetic in r²SCAN, unlike the real metal; the moments lower that metal by about 8 meV per Sr atom), fcc Rh and O₂ molecules.", "Our list of phases has no other structure of this formula, so none was compared.", "Without a U, r²SCAN can turn an insulating oxide or halide with moments into a metal.", "The calculation leaves out spin–orbit coupling, which is strong on Rh, and can change or remove the moments, and with them the order and any gap.", "r²SCAN can give a metal moments that are too large, or that the real one lacks, and can choose the wrong order."], "caution": "Some of these results are doubtful; see the notes after them.", "structure": {"cell": {"a": 5.856, "c": 7.378}, "sites": [["Ba", "1a", 0, 0, 0], ["Ba", "2d", "1/3", "2/3", 0.3162], ["Sr", "1b", 0, 0, 0.5], ["Rh", "2d", "1/3", "2/3", 0.8457], ["O", "3e", 0.5, 0, 0], ["O", "6i", 0.1813, 0.8187, 0.6968]], "relaxed_in": "r²SCAN", "before_relaxation": {"source": "a calculated one from the Alexandria database", "space_group": "P-3m1", "cell": {"a": 5.935, "c": 7.509}, "sites": [["Ba", "1a", 0, 0, 0], ["Ba", "2d", "1/3", "2/3", 0.3109], ["Sr", "1b", 0, 0, 0.5], ["Rh", "2d", "1/3", "2/3", 0.8442], ["O", "3e", 0.5, 0, 0], ["O", "6i", 0.1802, 0.8198, 0.6964]]}}, "values": {"formation_energy_eV_per_atom": -2.073, "energy_above_hull_meV_per_atom": 2, "cohesive_energy_eV_per_atom": 5.03, "band_gap_eV": 0.0, "states_at_fermi_level_per_eV_per_atom": 0.22, "unenhanced_sommerfeld_coefficient_mJ_per_K2_per_mol_of_atoms": 0.53, "density_g_per_cm3": 6.44, "volume_Å3_per_atom": 14.61, "magnetic_order": "ferromagnetic", "kind_of_order_is_decided_in_this_method": false, "net_moment_μB_per_formula_unit": 4.0, "dimensions_of_bonding": 3, "is_polar": false, "nearest_neighbours_Å": {"Rh–O": 1.89, "Sr–O": 2.34, "Ba–O": 2.88}, "neighbours": {"Ba1": "12 O (6 at 2.90 and 6 at 2.93 Å) [BaO₁₂ cuboctahedron]", "Ba2": "12 O (3 at 2.88, 6 at 2.93 and 3 at 3.20 Å) [BaO₁₂ cuboctahedron]", "Sr": "6 O at 2.34 Å [SrO₆ octahedron, angles 86 to 94°]", "Rh": "6 O (3 at 1.89 and 3 at 2.04 Å) [RhO₆ octahedron]", "O1": "2 Rh at 2.04 Å (180° apart) and 4 Ba (2 at 2.88 and 2 at 2.93 Å)", "O2": "1 Rh at 1.89 Å, 1 Sr at 2.34 Å and 4 Ba (1 at 2.90, 2 at 2.93 and 1 at 3.20 Å)"}, "shortest_distances_of_other_pairs_Å": {"Ba–Rh": 3.47, "Ba–Sr": 3.64}, "lowest_mixture_of_other_formulas": [{"formula": "Ba2SrRhO6", "space_group": "P2_1/c", "share_of_atoms": 0.5, "formation_energy_eV_per_atom": -2.18, "structure_is_from": "Alexandria"}, {"formula": "Ba6Rh5O16", "space_group": "Cmce", "share_of_atoms": 0.45, "formation_energy_eV_per_atom": -1.955, "structure_is_by_analogy": true}, {"formula": "SrO2", "space_group": "C2/c", "share_of_atoms": 0.05, "formation_energy_eV_per_atom": -2.097, "structure_is_from": "OQMD"}], "energy_above_that_mixture_meV_per_atom": 2}, "notes_on_the_results": {"notes": ["Through its 12 O, Ba1 shares faces with 6 Ba, 2 Sr and 6 Rh, and corners with 12 Ba. Through its 12 O, Ba2 shares faces with 6 Ba, 3 Sr and 5 Rh, and corners with 12 Ba. Through its 6 O, Sr shares faces with 8 Ba, and corners with 6 Rh. Through its 6 O, Rh shares faces with 8 Ba, and corners with 3 Sr and 3 Rh (Rh–O–Rh 180°).", "The SrO₂ in the mixture lies 9 meV per atom below a measured form, which is in space group I4/mmm (COD 1010114).", "The magnetic order is undecided, since the lowest states are too close to rank with confidence.", "The Rh ions lie on a symmetry axis and, by a rough count from the net moment, may have their d level partly filled, and no run started from a Jahn–Teller distortion that alternates from ion to ion. So r²SCAN could have missed a gap that needs such a distortion, or an order of the orbitals or charges."]}, "run_times": {"relaxation_and_ground_state": ["The learned potential PET-MAD, first guess at the structure, which DFT may not use (15 atoms): 16 s on 4 vCPUs (AMD EPYC).", "r²SCAN single point, 4 runs (15 atoms): from 12 s (144 k-points, light settings) to 41 s (144 k-points, spin-polarised, light settings) on 4 vCPUs (AMD EPYC), summing to 89 s.", "r²SCAN single point, 12 runs (spin-polarised): from 10 s (30 atoms, 72 k-points, light settings) to 85 s (60 atoms, 144 k-points) on 16 vCPUs (AMD EPYC), summing to 5.3 min.", "r²SCAN relaxation, 2 runs (spin-polarised, 6 steps): 18 s (15 atoms, 240 k-points) and 81 s (60 atoms, 54 k-points) on 16 vCPUs (AMD EPYC).", "r²SCAN single point with band energies, 2 runs (15 atoms, 576 k-points, spin-polarised): 17 s (bands at 7 k-points) and 24 s (bands at 117 k-points) on 16 vCPUs (AMD EPYC).", "Together these used 2.2 vCPU-hours."]}}